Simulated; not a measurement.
{"step": "COOH* → CO* + OH*", "face": "β-Mo₂N(001)", "about": "Part of a network of reactions for the thermal atomic layer deposition of Mo2N on itself. The slab was cut from the crystal at rev-vdW-DF2's lattice (a = 4.244, c = 7.987 Å), and is 10.3 Å thick, with its lowest 67% of atoms held and Mo and N outermost. In rev-vdW-DF2 it had the lowest surface energy of 12 endings with the film's own formula, of 8 low-index faces that aren't polar, each in its smallest cell. In rev-vdW-DF2's tests of this slab with Cl, CO and an adatom, a finer k-mesh than the energies' moved an energy of adsorption by up to 0.03 eV (1.3%), a wider cell (where the site was the same) by 0.01 eV (0.4%), and more held layers by 0.01 eV (0.6%), where the percentages are of those energies' mean size. In rev-vdW-DF2 3.5% of the bulk crystal's phonon modes are imaginary, down to 125i cm⁻¹, so it may distort, though this slab didn't. By that functional's static energies this ending would take up more N wherever the film is stable, so a lone fragment here binds to a face that would probably be partly covered. Vibrations are taken on a rigid slab, so by the reduced mass the stretch of a bond to one of its N, other than H's, can be a quarter or more too low. The film is taken to be this form of the crystal, though it may grow in another, or be amorphous.", "method": "Plane-wave PAW DFT in our DFT code. rev-vdW-DF2 made the structures and vibrations, from starts that learned potentials proposed, and r²SCAN+rVV10, optB88-vdW and RPBE are single points on those structures. optB88-vdW is close kin to rev-vdW-DF2, so their agreement shows little, and RPBE has no dispersion, so it binds large fragments too weakly. A star marks what is adsorbed. Each fragment is alone in its cell on a clean face, where a film that grows is crowded and rough. Energies are electronic, with no zero-point energy unless they say so. The slab is Mo72N36, with its lowest 72 atoms held, in a cell of 1.08 nm² by 25 Å, with a dipole correction. Its k-mesh is 2×2 shifted for structures and 3×3 shifted for energies, which are extrapolated from a Gaussian smearing of 0.2 eV. Each energy had a search for lower electronic states. rev-vdW-DF2's also tested for a magnet, and the other methods have spin only where it found one. Wavenumbers are with the slab held still, so by the reduced mass the stretch of a bond to one of its atoms is too low, by up to about half where that atom is much the lighter. Reactants and products are each at their lowest found, and apart, from runs that aren't among those timed here. Atoms count as bonded within 1.22 times the sum of their covalent radii plus 0.1 Å, and hollows of different stacking aren't told apart.", "search": "The learned potential PET-MAD began 18 scans and 40 guesses with the bonds half made, and refined the lowest, which it also tried at 24 other places. Another learned potential climbed from 32 copies of the lowest tops. DFT tried 3 of the lowest paths, and a lower one may exist. Moves between sites and conformers are taken to be faster than the step. One calculator jumped between all these structures, which is the likely cause of any warning on its trajectory's energy.", "known_errors": ["Against 15 barriers of small molecules on Ru, Rh, Ir and NiAl, derived from measurements (three are those of functionals that match molecular beams, one of them RPBE), the mean absolute error was 0.41 eV (46% of the mean size) in rev-vdW-DF2, 0.50 (55%) in r²SCAN+rVV10, 0.35 (39%) in optB88-vdW and 0.16 (18%) in RPBE. On average rev-vdW-DF2 put the 7 from the gas 0.56 eV (77%) too low, the 5 splittings on the surface 0.29 eV (31%) too low and the 3 recombinations 0.28 eV (22%) too high. In rev-vdW-DF2, 29 differences between them of over 0.2 eV (0.87 on average) were 58% off, and 86% had the right sign. So rev-vdW-DF2 missed our pass mark (0.2 eV and 25%, with differences under 50% off and 85% right in sign). RPBE met it. Trends between faces are barely tested. No measured case had a halogen, a precursor or a large ligand, or was on Mo or a silicide.", "A random 162 steps were searched again on PET-MAD alone, about three times as hard and from another seed. In rev-vdW-DF2 its top was over 0.1 eV lower (about 14% of a typical barrier) in 24, and that much higher in 11. Only 10 of the lower ones were converged saddles that lead to the products, and those were at most 0.5 eV lower.", "As a test of the program alone, VASP made r²SCAN+rVV10 single points on the same structures for 1099 steps of smaller fragments without spin. Its barriers differed from our DFT code's by a mean 0.004 eV (0.6% of their mean size), and by at most 0.03."], "outcome": "The top is a saddle that was converged on DFT's forces, with a negative curvature along its mode. DFT relaxations from its two sides gave the structures before and after it. Those could stop at 0.05 eV/Å, so either may be a shelf and no true minimum.", "top_above_the_reactants_eV": {"rev-vdW-DF2": 0.17, "r²SCAN+rVV10": 0.19, "optB88-vdW": 0.13, "RPBE": 0.12, "range": "0.07 eV, 46% of their mean size (0.06 eV without RPBE)"}, "reaction_energy_eV": {"rev-vdW-DF2": -0.67, "r²SCAN+rVV10": -0.62, "optB88-vdW": -0.65, "RPBE": -0.67, "range": "0.05 eV, 8% of their mean size (0.05 eV without RPBE)", "signs": "agree"}, "rates": {"about": "By transition-state theory, at kT/h over the highest in free energy of the top and the two sides, with no tunnelling, diffusion or count of equivalent paths. Where two fragments meet, a constant is per site, and is to be multiplied by both coverages. The adsorbate's atoms vibrate harmonically on a rigid slab, with imaginary modes and those under 50 cm⁻¹ raised to that, which understates the entropy of what is loosely bound.", "°C": [200, 300, 400], "forward": {"rev-vdW-DF2_zero_point_change_to_the_top_eV": -0.05, "rev-vdW-DF2_prefactor_over_the_top_at_300_°C_per_s": "9.3e+12", "log10_rate_constant_per_s": {"rev-vdW-DF2": [11.6, 11.9, 12.1], "r²SCAN+rVV10": [11.5, 11.8, 12.0], "optB88-vdW": [12.1, 12.3, 12.4], "RPBE": [12.1, 12.3, 12.5], "range": [0.6, 0.5, 0.5], "range_without_RPBE": [0.6, 0.5, 0.4]}}, "backward": {"rev-vdW-DF2_zero_point_change_to_the_top_eV": 0.01, "rev-vdW-DF2_prefactor_over_the_top_at_300_°C_per_s": "4.0e+12", "log10_rate_constant_per_s": {"rev-vdW-DF2": [3.5, 5.1, 6.2], "r²SCAN+rVV10": [3.9, 5.4, 6.5], "optB88-vdW": [4.1, 5.6, 6.6], "RPBE": [4.0, 5.5, 6.6], "range": [0.6, 0.5, 0.4], "range_without_RPBE": [0.6, 0.5, 0.4]}}}, "in_rev-vdW-DF2": {"apart": {"COOH*": "O to 1 Mo (×2); C to 2 Mo", "CO*": "C to 4 Mo; O to 1 Mo", "OH*": "O to 2 Mo"}, "along_the_path": {"before": {"eV_against_the_top_on_the_structures_mesh": -0.17, "parting_C2–O3_Å": 1.45, "bonded": "O to 1 Mo (×2); C to 2 Mo"}, "top": {"eV_against_the_top_on_the_structures_mesh": 0.0, "parting_C2–O3_Å": 1.84, "bonded": "O to 1 Mo (×2); C to 2 Mo"}, "after": {"eV_against_the_top_on_the_structures_mesh": -0.46, "parting_C2–O3_Å": 3.16, "bonded": "O to 1 Mo (×2); C to 2 Mo"}}, "at_the_top": {"bonds_to_the_slab_Å": {"O1–Mo(s)": [2.28], "C2–Mo(s)": [2.07, 2.47], "O3–Mo(s)": [2.11]}, "own_bonds_Å": {"O1–C2": 1.23, "O3–H4": 0.98}, "bader_charge_e": -0.96, "bader_charges_e": {"O1": -1.17, "C2": 0.69, "O3": -1.01, "H4": 0.54}, "work_function_eV": {"clean": 4.15, "with_it": 4.32}, "d_band_centre_of_the_bonded_atoms_when_clean_eV": -0.32, "largest_move_of_a_slab_atom_Å": 0.15, "wavenumbers_cm-1": "286i 124 181 244 323 382 421 528 632 806 1503 3588", "structure_Å": "O1 0.00 0.00 1.90; C2 -0.16 1.09 1.35; O3 -1.82 1.75 1.78; H4 -2.29 1.03 2.25; Mo(s) 0.44 -0.73 -0.22; Mo(s) 0.51 2.14 -0.30; Mo(s) -2.40 2.13 -0.21"}}, "run_times": ["a search for a fragment's poses with the learned potential PET-MAD (112 atoms): 2,242 s on 16 vCPUs (Intel Xeon).", "a search for a step's saddles with the learned potential PET-MAD (112 atoms): 1,631 s on 16 vCPUs (AMD EPYC).", "rev-vdW-DF2 search for a saddle and its ends in our DFT code, with the learned potential PET-MAD choosing the steps (112 atoms): 715 s on 16 vCPUs (AMD EPYC).", "rev-vdW-DF2 relaxation of a slab in our DFT code (108 atoms): 56 s on 16 vCPUs (AMD EPYC).", "rev-vdW-DF2 single point on a slab in our DFT code, with a search for lower electronic states, 3 runs (108 to 112 atoms): 35 to 1,904 s each on 16 vCPUs (AMD EPYC, Intel Xeon).", "r²SCAN+rVV10 single point on a slab in our DFT code, with a search for lower electronic states, 2 runs (108 to 112 atoms): 209 to 332 s each on 16 vCPUs (AMD EPYC, Intel Xeon).", "optB88-vdW single point on a slab in our DFT code, with a search for lower electronic states, 2 runs (108 to 112 atoms): 152 to 247 s each on 16 vCPUs (Intel Xeon).", "RPBE single point on a slab in our DFT code, with a search for lower electronic states, 2 runs (108 to 112 atoms): 75 to 180 s each on 16 vCPUs (Intel Xeon).", "searches for saddles and their ends with a learned potential, and not DFT (112 atoms): 27 s on one shared H100.", "rev-vdW-DF2 force constants of an adsorbate by finite differences in our DFT code (112 atoms): 1,271 s on 16 vCPUs (Intel Xeon)."]}